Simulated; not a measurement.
{"formula": "CsRbSiSe2S", "space_group": "C2/m", "property": "electric field gradients and quadrupole couplings", "method": {"name": "r²SCAN+rVV10", "program": "dft", "known_error": "In our tests on 74 crystals, 83 quadrupole couplings of various elements lay typically 10% from the measured ones, and within 25% four times in five, though small ones can be far off."}, "notes": ["The gradients are for atoms at rest. Vzz is the tensor's principal value of largest size. A coupling is the size of eQVzz/h, for the isotope's tabulated quadrupole moment Q (Stone, IAEA, INDC(NDS)-0833, 2021). A site's number counts its element's sites in the structure's order.", "The remaining notes are on the crystal's structure and ground state.", "The gap in r²SCAN+rVV10 is typically 20 to 30% too narrow, by our tests."], "caution": "Some of these results are doubtful; see the notes after them.", "structure": {"cell": {"a": 13.957, "b": 7.126, "c": 10.135, "beta": 127.42}, "sites": [["Cs", "4i", 0.2093, 0, 0.8199], ["Rb", "4i", 0.4203, 0, 0.6477], ["Si", "4i", 0.1131, 0, 0.1762], ["Se", "4i", 0.1101, 0, 0.3921], ["Se", "4i", 0.2952, 0, 0.2373], ["S", "4g", 0, 0.2273, 0]], "relaxed_in": "r²SCAN+rVV10", "starting_structure": "a calculated one from the Open Quantum Materials Database"}, "values": {"sites": {"Cs": {"Vzz_1e21_V_per_m2": 4.86, "asymmetry": 0.85, "isotope": "133Cs", "quadrupole_coupling_size_MHz": 0.403, "highest_NQR_line_MHz": 0.08}, "Rb": {"Vzz_1e21_V_per_m2": 3.04, "asymmetry": 0.02, "Vzz_axis": "at 39° to its shortest bond (to Se)", "isotope": "87Rb", "quadrupole_coupling_size_MHz": 9.8, "highest_NQR_line_MHz": 4.9}, "Si": {"Vzz_1e21_V_per_m2": -2.91, "asymmetry": 0.83}, "Se1": {"Vzz_1e21_V_per_m2": 30.0, "asymmetry": 0.18}, "Se2": {"Vzz_1e21_V_per_m2": 29.7, "asymmetry": 0.13}, "S": {"Vzz_1e21_V_per_m2": -12.3, "asymmetry": 0.56, "isotope": "33S", "quadrupole_coupling_size_MHz": 20.6, "highest_NQR_line_MHz": 10.8}}}, "ground_state": {"method": "r²SCAN+rVV10", "program": "dft", "energy_above_hull_meV_per_atom": 0, "magnetic_order": "none"}, "notes_on_the_results": {"notes": ["Where the asymmetry is near 1, Vzz's sign and axis say little."]}, "run_times": {"this_property": ["r²SCAN+rVV10 single point with electric field gradients (12 atoms, 108 k-points): 18 s on 16 vCPUs (Intel Xeon)."]}}